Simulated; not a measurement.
{"property": "binding energies and charge levels of a defect pair", "host": "β-Ga₂O₃", "formula": "Ga2O3", "space_group": "C2/m", "defect": "Fe on a site of Ga next to Li on a site of Ga", "symbol": "Fe_Ga–Li_Ga", "method": "The defects' values and the gaps are calculated by DFT, and not measured. The main ones are the hybrid HSE06's, with PBE0's and r²SCAN's beside them where those were obtained. The program is the DFT code (and for some runs version 0.2.0), a plane-wave PAW code, at 420 eV, with one mean-value k-point in each supercell. In every functional the cell is held at r²SCAN's lattice, and the host's sites and the distances between them are r²SCAN's. At each charge r²SCAN relaxed many starts in the small cell (sites, bonds made or broken, spins and random moves), and the best of those in the main cell. HSE06 then relaxed the best few at the charges that might be stable, with further starts where a carrier might settle on one atom. PBE0, whose gap is wider, relaxed HSE06's lowest states again. Charged cells have Kumagai and Oba's correction (Phys. Rev. B 89, 195205), by our own code, with the static permittivity. Band edges are the perfect crystal's in the same functional, a hybrid's from a coarse mesh plus r²SCAN's change to a fine one, and they aren't shifted to the measured gap. As a check of the size, r²SCAN's lowest structures were relaxed again in the large cell. There is no spin–orbit coupling, dispersion term or vibrational energy. Each run's spin is collinear and fixed. Open shells with no net spin were tried only on dangling bonds in a covalent crystal, or where some moments had turned over by themselves. Holes on separate anions were mostly tried only with parallel spins, so their net spin is undecided.", "known_error": "Against 60 measured levels of pairs, most of them in Si and none a deep one in an oxide, this method's HSE06 missed by 0.09 eV on average and by at most 0.42, so close levels or spins may be in the wrong order, and 14 of the 60 came out metastable or at or beyond a band's edge. Against 18 measured binding energies HSE06 missed by 0.21 eV on average and by at most 0.74, nearly always binding too strongly. Other functionals' values weren't checked against measurements. Levels in wide-gap oxides and nitrides are probably less sure, since they move with the share of exact exchange. The large cell moved about 95% of r²SCAN's levels and bindings by 0.09 eV or less, though it tends to move a layered host's further. Searching 61 defects again, with three times the random moves, found a lower state in HSE06 for 5 of them, by 0.2 to 0.5 eV, and at 7 of 183 stable charges.", "definitions": "The two parts are nearest neighbours of their kinds of site, and an interstitial lies beside its partner or on an atom beside it. A binding energy is the separate parts' energy less the pair's, so it's positive where they attract. At a fixed charge the parts share it in the cheapest way that their counted states allow, which may leave a hole (h⁺) or an electron (e⁻) to the crystal. At a given Fermi level each has its own stable charge, and electrons come and go at that level. A neutral defect is the lowest of its neutral state and its charged ones with their carriers given to the crystal, at the band's edge or self-trapped. Each charge has the lowest sites, shape and spin that were found for it, so a level may join states on unlike sites. Levels are thermodynamic. Stable charges, structures and unlabelled values are HSE06's. A level at or just beyond an edge is of a localised state, and may lie inside the real gap, above all where HSE06's is too narrow. Another functional's values are for the same charges, from its own valence band, and may lie outside its own gap. They're left out where no such state was obtained in it, or its lowest isn't counted. A state isn't counted if a carrier has over 30% of its weight spread on the far half of the atoms, so shallow, hydrogen-like levels are missing, and such a donor or acceptor shows as charged across the gap. Nor is one in which the host breaks down at an extreme charge, by joining its anions with more holes than the parts bring or by further atoms leaving their sites, though most that have a milder charge's shape do count, as do most pairs with v_O at +2. Such states weren't searched in full. A state's energy is its cell's less the perfect cell's, with its electrons exchanged at the valence band's top and no reservoir for its atoms. Its nearest atoms are in Å from its middle. An atom's moment is the spin in its share of the cell, which can be a neighbour's dangling bond's. A small v is a vacancy.", "notes_with_values_in_HSE06_unless_they_name_another_method": ["Some of these results are doubtful; see the notes after them."], "band_gap_eV": {"HSE06": 4.18, "PBE0": 4.9, "r2SCAN": 3.03}, "binding_energies": {"at_fixed_charge": [{"reaction": "Fe_Ga(+1) + Li_Ga(+1) → Fe_Ga–Li_Ga(+2)", "doubt": "Undecided, since in HSE06 it would move by -0.4 eV with the rearranged states that aren't counted.", "binding_eV": {"HSE06": 0.06, "PBE0": 0.02, "r2SCAN": 0.62, "r2SCAN_in_the_large_cell": 0.64}}, {"reaction": "Fe_Ga(0) + Li_Ga(+1) → Fe_Ga–Li_Ga(+1)", "binding_eV": {"HSE06": 0.28, "PBE0": 0.27, "r2SCAN": 1.27, "r2SCAN_in_the_large_cell": 1.25}}, {"reaction": "Fe_Ga(0) + Li_Ga(0) → Fe_Ga–Li_Ga(0)", "binding_eV": {"HSE06": 0.24, "PBE0": 0.23, "r2SCAN": 1.23, "r2SCAN_in_the_large_cell": 1.2}}, {"reaction": "Fe_Ga(0) + Li_Ga(-1) → Fe_Ga–Li_Ga(-1)", "binding_eV": {"HSE06": 0.28, "PBE0": 0.27, "r2SCAN": 0.85, "r2SCAN_in_the_large_cell": 0.84}}, {"reaction": "Fe_Ga(0) + Li_Ga(-2) → Fe_Ga–Li_Ga(-2)", "binding_eV": {"HSE06": 0.09, "PBE0": 0.09, "r2SCAN": 0.11, "r2SCAN_in_the_large_cell": 0.11}}], "by_fermi_level_in_HSE06": [{"fermi_level": "the host's own trapped hole's", "reaction": "Fe_Ga(+1) + Li_Ga(+1) → Fe_Ga–Li_Ga(+2)", "doubt": "Undecided, since in HSE06 it would move by -0.8 eV with the rearranged states that aren't counted.", "binding_eV": {"HSE06": 0.06}}, {"fermi_level": "mid-gap", "reaction": "Fe_Ga(0) + Li_Ga(-2) → Fe_Ga–Li_Ga(-2)", "binding_eV": {"HSE06": 0.09}}, {"fermi_level": "the conduction band's bottom", "reaction": "Fe_Ga(-1) + Li_Ga(-2) → Fe_Ga–Li_Ga(-2) + e⁻", "binding_eV": {"HSE06": -0.3}}], "between_neutral_defects_in_HSE06": {"binding_eV": {"HSE06": 0.24}, "with_their_carriers_in_the_crystal": []}}, "stable_charges_in_HSE06": [2, 1, 0, -1, -2], "charge_transition_levels": [{"transition": "(+2/+1)", "above_valence_band_eV": {"HSE06": 0.42, "PBE0": 0.77, "r2SCAN": -0.07, "r2SCAN_in_the_large_cell": -0.02}, "below_conduction_band_in_HSE06_eV": 3.76}, {"transition": "(+1/0)", "above_valence_band_eV": {"HSE06": 1.09, "PBE0": 1.48, "r2SCAN": 0.29, "r2SCAN_in_the_large_cell": 0.31}, "below_conduction_band_in_HSE06_eV": 3.09}, {"transition": "(0/-1)", "above_valence_band_eV": {"HSE06": 1.31, "PBE0": 1.69, "r2SCAN": 0.99, "r2SCAN_in_the_large_cell": 0.98}, "below_conduction_band_in_HSE06_eV": 2.88}, {"transition": "(-1/-2)", "above_valence_band_eV": {"HSE06": 1.8, "PBE0": 2.17, "r2SCAN": 1.58, "r2SCAN_in_the_large_cell": 1.57}, "below_conduction_band_in_HSE06_eV": 2.39}], "parts_alone": {"Fe_Ga": {"stable_charges_in_HSE06": [1, 0, -1], "charge_transition_levels": [{"transition": "(+1/0)", "above_valence_band_eV": {"HSE06": 0.64, "PBE0": 1.02, "r2SCAN": 0.58, "r2SCAN_in_the_large_cell": 0.58}, "below_conduction_band_in_HSE06_eV": 3.54}, {"transition": "(0/-1)", "above_valence_band_eV": {"HSE06": 3.79, "PBE0": 4.17, "r2SCAN": 3.19, "r2SCAN_in_the_large_cell": 3.18}, "below_conduction_band_in_HSE06_eV": 0.39}]}, "Li_Ga": {"stable_charges_in_HSE06": [1, 0, -1, -2], "charge_transition_levels": [{"transition": "(+1/0)", "above_valence_band_eV": {"HSE06": 1.05, "PBE0": 1.44, "r2SCAN": 0.24, "r2SCAN_in_the_large_cell": 0.26}, "below_conduction_band_in_HSE06_eV": 3.13}, {"transition": "(0/-1)", "above_valence_band_eV": {"HSE06": 1.34, "PBE0": 1.73, "r2SCAN": 0.61, "r2SCAN_in_the_large_cell": 0.62}, "below_conduction_band_in_HSE06_eV": 2.84}, {"transition": "(-1/-2)", "above_valence_band_eV": {"HSE06": 1.61, "PBE0": 2.0, "r2SCAN": 0.84, "r2SCAN_in_the_large_cell": 0.84}, "below_conduction_band_in_HSE06_eV": 2.57}]}}, "states": [{"method": "HSE06", "charge": 2, "stable_for_fermi_levels_eV": [0.0, 0.42], "net_spin_μB": 3, "structure": "One Fe lies on a 6-fold site of Ga, with 6 O at 1.68 to 2.01 Å. One Li lies on a 4-fold site of Ga, with 4 O at 1.83 to 2.01 Å. Those two atoms are 3.39 Å apart. Its largest moments, in μB, are 2.67 on Fe, 0.82 on O, -0.77 on O and 0.32 on O. With opposed moments it may be a broken-symmetry stand-in, in which case the true spin state and the gaps to other spins may differ.", "energy_eV": {"HSE06": 2886.638}, "of_which_Kumagai_Oba_correction_eV": 0.397, "nearest_atoms": ["Fe -0.02 0.74 1.52", "Li 0.02 -0.74 -1.52", "O 0.24 -0.53 0.46", "O 0.25 2.14 0.39", "O 1.30 -0.76 -2.83", "O -1.85 0.77 1.18", "O 1.78 0.78 2.12", "O -1.12 0.75 -1.89", "O -1.11 -2.28 -1.83", "O -0.20 -0.65 2.89", "O -0.20 2.21 2.88"], "next_state_found": {"method": "HSE06", "higher_by_eV": {"HSE06": 0.02}, "net_spin_μB": 1, "structure": "One Fe lies on a 6-fold site of Ga, with 6 O at 1.68 to 2.02 Å. One Li lies on a 4-fold site of Ga, with 4 O at 1.83 to 2.00 Å. Those two atoms are 3.38 Å apart. Its largest moments, in μB, are 2.67 on Fe, -0.83 on O, -0.78 on O and 0.32 on O. With opposed moments it may be a broken-symmetry stand-in, in which case the true spin state and the gaps to other spins may differ."}}, {"method": "HSE06", "charge": 1, "stable_for_fermi_levels_eV": [0.42, 1.09], "net_spin_μB": 6, "structure": "One Fe lies on a 6-fold site of Ga, with 6 O at 1.71 to 2.13 Å. One Li lies on a 4-fold site of Ga, with 4 O at 1.85 to 1.96 Å. Those two atoms are 3.32 Å apart. Its largest moments, in μB, are 3.53 on Fe, 0.83 on O, 0.81 on O, 0.14 on O and 0.11 on O.", "energy_eV": {"HSE06": 2887.057}, "of_which_Kumagai_Oba_correction_eV": 0.057, "nearest_atoms": ["Fe -0.02 -0.73 1.49", "Li 0.02 0.73 -1.49", "O 0.26 0.60 0.46", "O 1.29 0.76 -2.83", "O -1.91 -0.75 1.13", "O -1.12 -0.77 -1.87", "O -1.11 2.28 -1.82", "O 0.30 -2.26 0.30", "O 1.84 -0.74 2.15", "O -0.20 -2.18 2.83", "O -0.19 0.81 2.95"], "next_state_found": {"method": "HSE06", "higher_by_eV": {"HSE06": 0.28}, "net_spin_μB": 4, "structure": "One Fe lies on a 6-fold site of Ga, with 6 O at 1.67 to 2.02 Å. One Li lies on a 4-fold site of Ga, with 4 O at 1.81 to 2.06 Å. Those two atoms are 3.38 Å apart. Its largest moments, in μB, are 2.61 on Fe, 0.83 on O and 0.35 on O."}}, {"method": "HSE06", "charge": 0, "stable_for_fermi_levels_eV": [1.09, 1.31], "net_spin_μB": 5, "structure": "One Fe lies on a 6-fold site of Ga, with 6 O at 1.73 to 2.11 Å. One Li lies on a 4-fold site of Ga, with 4 O at 1.81 to 2.01 Å. Those two atoms are 3.27 Å apart. Its largest moments, in μB, are 3.53 on Fe, 0.92 on O, 0.13 on O and 0.12 on O.", "energy_eV": {"HSE06": 2888.149}, "of_which_Kumagai_Oba_correction_eV": 0, "nearest_atoms": ["Fe 1.42 -0.78 0.20", "Li -1.42 0.78 -0.20", "O -0.28 -0.81 -0.10", "O -0.41 2.27 -0.11", "O -2.86 0.74 0.99", "O 3.24 -0.79 0.82", "O 1.80 -2.28 -0.94", "O 1.84 0.73 -0.95", "O -1.83 0.75 -2.16", "O 1.29 0.71 1.63", "O 1.28 -2.31 1.64"], "next_state_found": {"method": "HSE06", "higher_by_eV": {"HSE06": 0.18}, "net_spin_μB": 7, "structure": "One Li lies on a 4-fold site of Ga, with 4 O at 1.84 to 1.96 Å. One Fe lies on a 6-fold site of Ga, with 6 O at 1.85 to 2.23 Å. Those two atoms are 3.22 Å apart. Its largest moments, in μB, are 4.26 on Fe, 0.83 on O, 0.82 on O, 0.28 on O, 0.12 on O and 0.11 on O."}}, {"method": "HSE06", "charge": -1, "stable_for_fermi_levels_eV": [1.31, 1.8], "net_spin_μB": 4, "structure": "One Li lies on a 4-fold site of Ga, with 4 O at 1.83 to 2.10 Å. One Fe lies on a 6-fold site of Ga, with 6 O at 1.70 to 2.12 Å. Those two atoms are 3.40 Å apart. Its largest moments, in μB, are 3.53 on Fe, 0.14 on O and 0.10 on O.", "energy_eV": {"HSE06": 2889.454}, "of_which_Kumagai_Oba_correction_eV": 0.226, "nearest_atoms": ["Li -0.08 -0.73 -1.53", "Fe 0.08 0.73 1.53", "O 0.37 -0.59 0.51", "O -1.09 0.77 -1.72", "O -1.07 -2.27 -1.68", "O 1.37 -0.76 -2.80", "O -1.83 0.76 1.22", "O 0.42 2.26 0.36", "O -0.08 2.20 2.89", "O 1.97 0.75 2.22", "O -0.08 -0.79 2.99"], "next_state_found": {"method": "HSE06", "higher_by_eV": {"HSE06": 0.04}, "net_spin_μB": 4, "structure": "One Fe lies on a 6-fold site of Ga, with 6 O at 1.74 to 2.10 Å. One Li lies on a 6-fold site of Ga, with 6 O at 1.96 to 2.29 Å. Those two atoms are 3.10 Å apart. Its largest moments, in μB, are 3.55 on Fe, 0.12 on O, 0.10 on O and 0.10 on O."}}, {"method": "HSE06", "charge": -2, "stable_for_fermi_levels_eV": [1.8, 4.18], "net_spin_μB": 5, "structure": "One Fe lies on a 6-fold site of Ga, with 6 O at 1.86 to 2.24 Å. One Li lies on a 6-fold site of Ga, with 6 O at 1.98 to 2.28 Å. Those two atoms are 2.96 Å apart. Its largest moments, in μB, are 4.26 on Fe, 0.22 on O, 0.10 on O, 0.10 on O and 0.10 on O.", "energy_eV": {"HSE06": 2891.249}, "of_which_Kumagai_Oba_correction_eV": 0.747, "nearest_atoms": ["Fe 0.00 1.48 0.01", "Li 0.00 -1.48 -0.01", "O 0.46 0.15 -1.19", "O -1.96 -1.46 -0.31", "O -1.96 1.57 -0.30", "O -0.16 0.18 1.53", "O 0.46 -3.08 -1.15", "O 0.33 3.13 -1.12", "O 1.93 1.62 0.76", "O 1.95 -1.46 0.84", "O -0.17 3.17 1.48", "O -0.16 -3.13 1.52"], "next_state_found": {"method": "HSE06", "higher_by_eV": {"HSE06": 0.1}, "net_spin_μB": 5, "structure": "One Fe lies on a 6-fold site of Ga, with 6 O at 1.96 to 2.15 Å. One Li lies on a 6-fold site of Ga, with 6 O at 1.98 to 2.30 Å. Those two atoms are 3.10 Å apart. Its largest moments, in μB, are 4.30 on Fe, 0.13 on O, 0.12 on O, 0.11 on O and 0.10 on O."}}, {"method": "HSE06", "charge": -3, "stable_for_fermi_levels_eV": null, "net_spin_μB": 4, "structure": "One Fe lies on a 6-fold site of Ga, with 6 O at 2.01 to 2.25 Å. One Li lies on a 6-fold site of Ga, with 6 O at 2.02 to 2.33 Å. Those two atoms are 3.05 Å apart. Its largest moments, in μB, are 3.67 on Fe.", "energy_eV": {"HSE06": 2896.051}, "of_which_Kumagai_Oba_correction_eV": 1.61}], "search": {"charges_tried": [-4, -3, -2, -1, 0, 1, 2], "r2SCAN_relaxations_in_the_small_cell": 431, "r2SCAN_relaxations_in_the_main_cell": 54, "HSE06_relaxations": 42}, "host_crystal": {"lattice": "relaxed in r²SCAN", "primitive_cell_Å": ["0.0000 3.0389 0.0000", "-1.3883 0.0000 5.6397", "6.1273 -1.5195 0.0024"], "atoms_Å": ["Ga 0.7000 0.0000 1.6630", "Ga 4.0390 1.5195 3.9792", "Ga 3.9246 0.0000 1.0480", "Ga 0.8144 1.5195 4.5941", "O 1.1667 0.0000 3.4363", "O 3.5723 1.5195 2.2059", "O 2.0360 0.0000 0.3591", "O 2.7030 1.5195 5.2830", "O 5.0319 0.0000 4.2674", "O -0.2929 1.5195 1.3748"], "static_permittivity_in_r2SCAN_xx_yy_zz": [10.2, 10.4, 12.2], "supercells": {"small": {"atoms": 80, "nearest_image_Å": 9.5}, "main": {"atoms": 170, "nearest_image_Å": 12.6, "matrix": [[-2, -2, -1], [-4, 1, 0], [1, -1, -2]], "k_point": [0.23, -0.188, -0.083]}, "large": {"atoms": 340, "nearest_image_Å": 16.3}}}, "notes_on_the_results": {"notes_with_values_in_HSE06_unless_they_name_another_method": ["Fe_Ga–Li_Ga(+2) has another spin within 0.1 eV, so its spin is undecided.", "Fe_Ga(+1) has another spin within 0.1 eV, so its spin is undecided.", "Li_Ga(+1) has another spin within 0.1 eV, so its spin is undecided.", "Li_Ga(+2) has a state in which atoms of the host have joined or left their sites to take the further holes, which isn't counted. It would lie under the less positive charges for a Fermi level below 1.05 eV.", "In HSE06 the host traps a hole by itself, 0.24 eV from the band's edge, so a further one that a defect holds no more than 0.05 eV deeper isn't counted."]}, "run_times": ["search of many r²SCAN relaxations, four at a time, in the small cell, 10 runs (80 atoms): 855 to 3,184 s each on 16 vCPUs (AMD EPYC).", "r²SCAN relaxation, in the main cell, 55 runs: 52 to 699 s each on 8 vCPUs (AMD EPYC, Intel Xeon).", "HSE06 band edges, in the primitive cell (10 atoms): 16 s on 32 vCPUs (AMD EPYC).", "r²SCAN band edges, in the primitive cell, 2 runs (10 atoms): 4 to 44 s each on 32 vCPUs (AMD EPYC).", "HSE06 relaxation, in the main cell, 43 runs: 7 to 220 s each on one H100.", "r²SCAN relaxation, in the large cell: 58 s on 32 vCPUs (AMD EPYC).", "r²SCAN relaxation, in the large cell, 5 runs: 10 to 13 s each on one H100.", "PBE0 relaxation, in the main cell, 6 runs: 7 to 17 s each on one H100.", "PBE0 band edges, in the primitive cell (10 atoms): 13 s on 32 vCPUs (AMD EPYC)."]}